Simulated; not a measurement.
{"formula": "Sc8Co2Ru", "space_group": "C2/m", "property": "Mössbauer parameters", "of": {"nucleus": "99Ru"}, "method": {"name": "r²SCAN", "program": "dft", "known_error": "In our tests its isomer shifts missed 11 measured ones by 0.06 mm/s on average, of a range of 1.9."}, "notes": ["The parameters are for atoms at rest. Velocities are for the γ ray of 89.4 keV. The coupling is eQVzz, for the excited level's tabulated quadrupole moment Q of +231 mb (Stone, IAEA, INDC(NDS)-0833, 2021).", "The isomer shift is against Ru metal, from the density at the nucleus by a straight line that is fitted to the measured shifts of 11 sites. Four of those are complex ions, which we calculated in salts of our own choice. We haven't compared this nucleus's calculated couplings with measured ones.", "The remaining notes are on the crystal's structure and ground state.", "r²SCAN puts the magnetic metals Cr, Fe and Co too low in energy beside many of their compounds, so one that has been made can seem unstable, most of all where that element is among its competing phases."], "values": {"sites": {"Ru": {"isomer_shift_mm_per_s": 0.2, "quadrupole_coupling_mm_per_s": -0.43, "Vzz_1e21_V_per_m2": -5.52, "asymmetry": 0.69, "Vzz_axis": "at 57° to its shortest bond (to Sc)"}}}, "structure": {"cell": {"a": 15.64, "b": 4.604, "c": 6.247, "beta": 108.36}, "sites": [["Sc", "4i", 0.0985, 0, 0.4601], ["Sc", "4i", 0.1719, 0, 0.9712], ["Sc", "4i", 0.3028, 0, 0.687], ["Sc", "4i", 0.4663, 0, 0.2067], ["Co", "4i", 0.3174, 0, 0.3111], ["Ru", "2a", 0, 0, 0]], "relaxed_in": "r²SCAN", "starting_structure": "a calculated one from the Alexandria database"}, "ground_state": {"method": "r²SCAN", "program": "dft", "energy_above_hull_meV_per_atom": 39, "magnetic_order": "none"}, "notes_on_the_results": {"notes": ["By Löwdin's projections, Ru's d orbitals hold 7.65 electrons, and dxy + dx²−y² − (dxz + dyz)/2 − dz² is +0.06, with z along the axis of Vzz. These counts move charge from anions to cations, so they compare only between sites with like neighbours, and to about 0.03 electron. A positive imbalance makes Vzz more positive, but uneven p orbitals, which aren't counted, often outweigh it."]}, "run_times": {"this_property": ["r²SCAN single point with electric field gradients, 2 runs (11 atoms): 20 s (432 k-points) and 30 s (960 k-points) on 16 vCPUs (AMD EPYC).", "r²SCAN single point (11 atoms, 432 k-points): 24 s on 16 vCPUs (AMD EPYC).", "Together these used 20 vCPU-minutes."]}}